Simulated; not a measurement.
{"formula": "Ba3(BO3)P", "space_group": "P6_3/mmc", "property": "point defect", "of": {"defect": "N on O's site"}, "method": {"name": "r²SCAN supercell at one k-point, searched from several starting structures in PBEsol, relaxed in VASP, given its energies by single points in our DFT code, corrected for its size, and set against HSE06's band edges", "program": "VASP 6.6.1 for the supercells' structures, with our DFT code for their energies, our DFT code for the band edges and the permittivity, and pydefect 0.10.1 for the correction", "known_error": "Twenty-four acceptors' levels were 0.26 eV from measured ones on average, and mostly too deep, and localised holes were up to 0.8 eV too deep; formation energies were 0.5 eV off for Schottky and Frenkel pairs, nearly all in halides, and a like calculation of neutral oxygen vacancies was 0.8 eV off. All those tests but the oxygen vacancies' had VASP's energies for the supercells, and not our DFT code's. The cells weren't relaxed again in our DFT code, which would usually change the energies only slightly. A capture's relaxation and emission peak are more sensitive to that."}, "notes": ["Charges from +1 to −1 were calculated, in a supercell of 48 atoms whose images lie 9.6 Å apart. There, at one mean-value k-point, away from Γ, VASP relaxed eight defect structures with PBEsol, and then, with r²SCAN, the best at each charge that the defect held. A relaxation stops, often at its first step in the second functional, once it is predicted to gain under 4 meV more in the first or 8 meV in the second, and that gain is counted. One that runs out of steps may have up to 50 meV left. The size correction (after Kumagai and Oba) uses a static permittivity of 14.5 to 15.4 by axis.", "Only the nearest neighbours are listed, so longer bonds may be left out.", "The remaining notes are on the crystal's structure and ground state.", "The gap in r²SCAN is typically 20 to 30% too narrow, by our tests."], "caution": "Some of these results are doubtful; see the notes after them.", "structure": {"cell": {"a": 5.515, "c": 13.615}, "sites": [["Ba", "2b", 0, 0, 0.25], ["Ba", "4f", "1/3", "2/3", 0.5989], ["B", "2c", "1/3", "2/3", 0.25], ["P", "2a", 0, 0, 0], ["O", "6h", 0.4785, 0.957, 0.25]], "relaxed_in": "r²SCAN", "starting_structure": "a measured one from the Crystallography Open Database"}, "values": {"host_band_gap_eV": 2.27, "stable_charges": [0, -1], "further_charges_may_be_stable": true, "transition_levels": [{"charges": "0/-1", "above_valence_band_eV": 0.53, "below_conduction_band_eV": 1.74, "kind": "hole localised at the defect"}], "formation_energy_with_fermi_level_at_valence_band_top_eV": {"0": 1.4, "-1": 1.93}, "formation_energy_with_fermi_level_in_mid_gap_eV": 0.79, "growth_for_these_energies": {"favours_the_defect": "most", "chemical_potentials_from_elements_at_0_K_eV": {"N": -1.12, "O": -4.49}, "in_equilibrium_with": ["solid Ba₄P₂O from the Materials Project", "solid BaBON (structure by analogy)", "solid Ba₂PO₃N from OQMD"]}, "unpaired_electrons": {"0": 1, "-1": 0}, "capture_of_a_carrier": {"charge_before": 0, "captures": "electron", "zero_phonon_line_eV": 1.74, "relaxation_energy_eV": 0.65, "mean_phonon_energy_meV": 64, "huang_rhys_factor": 10.2, "classical_barrier_to_nonradiative_capture_eV": 0.46, "emission_peak_if_radiative_eV": 1.09, "emission_width_at_300_K_eV": 0.52}}, "ground_state": {"method": "r²SCAN", "program": "our DFT code", "energy_above_hull_meV_per_atom": 0, "magnetic_order": "none"}, "notes_on_the_results": {"notes": ["Aligned by the mean electrostatic potential, HSE06's valence-band top lies 0.34 eV below r²SCAN's, and its conduction-band bottom 0.21 eV above r²SCAN's, whose gap is 1.73 eV with the supercell's settings. Unless it is said below, a deep level stays put while those edges move, so its depth changes by that edge's shift.", "The formation energies and levels are from single points in our DFT code with r²SCAN, at the same k-point, on the structures that VASP relaxed: the perfect cell's and the defect's at charges of +1, 0 and −1, and also as the trapped hole distorts it. The elements' energies are our DFT code's too, as the chemical potentials are. The structures, the spins, the orbitals that decide which states count and the relaxation that follows a capture are VASP's. So are r²SCAN's own gap and band edges above.", "At the level (0/−1) the hole is localised on a single N (one with 1 B and 4 Ba neighbours). Its energy is taken from the orbital that it empties, in the distorted cell with that orbital filled, since r²SCAN would spread it out, and moves with the valence-band top from r²SCAN to HSE06. It isn't known whether the defect can turn positive, since no starting structure put a second hole into the first one's distortion.", "At a charge of −1, it has 1 B at 1.41 Å, where O had 1 B at 1.39 Å. At a charge of 0 the defect has the localised hole. 66% of its orbital is on one N, with 15% in all on two Ba nearby. The N's bond to B, of 1.41 Å, lengthens by 0.01 Å, and its 4 bonds to Ba, of 2.61 to 2.72 Å, lengthen by between 0.03 and 0.19 Å.", "At a charge of 0 the defect can capture an electron from the conduction-band bottom, which frees 1.74 eV. The atoms then move, by 3.0 amu^½ Å in mass-weighted distance, and give 0.65 eV to phonons, so the emission peaks at 1.09 eV. Of that relaxation, 0.23 eV is the correction for the cell's size, mostly for the ions' polarisation beyond it. The motion and its forces are only those within the cell. By the forces that set off that motion, the phonons' mean energy is 64 meV, and so the Huang–Rhys factor is 10. That makes the band 0.48 eV wide at half its height in the cold, and 0.52 eV at 300 K. The two states' parabolas cross 0.46 eV up, which is the classical barrier to capture without light. Any error in HSE06's gap passes into these energies. Stiff modes rule the phonons' mean energy, so the Huang–Rhys factor is a lower bound. In our tests in GaN, this method's emission peaks were 0.15 to 0.9 eV too low.", "N₂ and O₂ are taken as no richer than at 1000 K and 1 bar, and all else is at 0 K. With the Fermi level less than 0.34 eV below the conduction-band bottom its energy is below zero, so it would form until it had pushed the Fermi level back."]}, "run_times": {"this_property": ["Our DFT code, r²SCAN single point, 6 runs: from 7 s (16 atoms, 32 k-points) to 46 s (48 atoms, 1 k-point, spin-polarised) on 4 vCPUs, summing to 2.5 min.", "Our DFT code, HSE06 single point with band energies (16 atoms, 32 k-points, bands at 1 k-point): 40 s on 16 vCPUs (AMD EPYC).", "Our DFT code, r²SCAN single point with band energies, 2 runs (16 atoms, 81 k-points): 11 s (bands at 4 k-points) and 15 s (bands at 13 k-points) on 4 vCPUs.", "Our DFT code, r²SCAN DFPT Γ-point phonons, permittivity and Born charges with their ground state (16 atoms, 50 k-points, further k-points of its own for the field's response): 51 s on 16 vCPUs (AMD EPYC).", "pydefect, finite-size charge corrections, 16 runs: 2 to 5 s each on 4 vCPUs, summing to 51 s.", "Its runs, timed or not, include those on the perfect crystal, and any on an element, but not those behind its hull of competing phases."]}}